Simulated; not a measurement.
{"material": "amorphous SiO₂/largely crystalline HfO₂ with an oxide layer of 75% Ga and 25% Sn", "family": "dipole layers between amorphous silica and largely crystalline hafnia", "design": {"dopant": "Ga", "codopant": "Sn", "share": 25}, "added_cations_1e14_per_cm2": {"Ga": 5.44, "Sn": 1.81}, "method": "Learned potentials made this structure. NEP89 quenched the two films, and PET-MAD relaxed them, and then, with every mass set to 25 u, melted the middle of the stack at 5000 K, held it at 3200 K for 4.5 ps, cooled it to 1400 K in 9 ps and then to 100 K, and relaxed it. r²SCAN at 500 eV (PAW, Γ point, dipole correction) then relaxed it for up to 12 steps, towards 0.12 eV/Å. Atoms tagged 0 stayed where the potentials put them, and those tagged 2 moved as one body. The undoped stacks' and crystalline oxides' values were calculated beforehand in the DFT code, with the same PAW files. A threshold shift is the vacuum step of a blank, which is the same stack with a layer of HfO₂, less this stack's.", "check_against_measurements": "This method missed its check: for six elements, differences between mean shifts were 0.32 V off, where 0.25 was allowed and predicting no change gives 0.44. That supports a large change's direction, and not its size. The other quantities are unchecked. No measured shift was compared for Ga. No measured shift was compared for Sn.", "limits": "There is no silicon channel, gate metal or fixed charge, and the layer was put at the interface by hand. The potentials have no explicit long-range electrostatics. PET-MAD's energies favour large dipoles more than r²SCAN's do, so it probably exaggerates differences between layers. The slab's free faces can set its gap. The melt's height is fixed by an assumed volume for each oxide, which the added thickness mostly repeats.", "note": "This is one small glass. Its step scatters from glass to glass by 0.6 to 1.2 V, depending on the layer, so only the mean of many is a prediction. A state's shares are as the DFT code divides it among the atoms, and another division would give other shares.", "zero_of_the_shifts": "The blank only adds HfO₂ to HfO₂, which should shift nothing, yet its vacuum step lies 0.26 ± 0.05 V from that of the stack with no layer, for an unknown cause. So the zero of these shifts is unsure by about that much, and those from the blank were mostly more negative than the measured ones.", "threshold_shift_of_all_cells_V": {"mean": 0.078, "standard_error": 0.067, "cells": 119, "mean_from_the_stack_with_no_layer": 0.344}, "r2SCAN": {"vacuum_step_hafnia_less_silica_eV": -1.031, "slab_gap_eV": 3.566, "highest_filled_state_shares": {"O": 0.95, "Si": 0.01, "Hf": 0.03, "Ga": 0.02, "Sn": 0.0}, "lowest_empty_state_shares": {"O": 0.58, "Si": 0.01, "Hf": 0.08, "Ga": 0.13, "Sn": 0.2}, "threshold_shift_V": 0.577, "largest_force_left_eV_per_angstrom": 0.083, "dopants": {"Ga": {"effective_coordination_number": 4.44, "oxygen_bond_angstrom": 1.901, "share_of_its_oxygens_on_Si": 0.09, "share_of_its_oxygens_on_Hf": 0.86}, "Sn": {"effective_coordination_number": 4.62, "oxygen_bond_angstrom": 2.01, "share_of_its_oxygens_on_Si": 0.25, "share_of_its_oxygens_on_Hf": 0.38}}, "Si_O_Si_bridges": 44, "oxygens_on_one_Si": 8, "O_O_bonds": 0}, "structure_from_the_learned_potentials": {"cell_angstrom": [10.5, 10.5, 29.0], "elements": "O O Si Si Si O O O Si O O Si O O Si O Si O Si Si O O O O O Si O Si O O O O Si O Si Si O O Si O O O O Si O O O O O O Si O O Si O O O O O O Si O Si O Si Si O O O Si Si O O O O O O O Hf O O Hf O Hf O Hf Hf O Hf O Hf Hf O O Hf O O O Hf O O O O O O Hf O O Hf O O Hf O O Hf O Hf O Hf O Hf Hf Hf O Hf O Hf O O O Hf O O O O O O O O O Hf O O Hf Ga O Ga O O Sn O O O O O O Ga Ga Sn Ga O Ga O O O", "tags": "111000111001100110111010000111100000001000100111101011110011111010111000221111211121221112211211222122211221112111112111122122111212121122111112111111111111111111111", "positions_angstrom": [[4.807, 10.282, 11.332], [9.088, 0.607, 10.965], [0.61, 5.961, 11.305], [5.177, 0.056, 7.046], [10.236, 8.836, 7.432], [8.065, 0.122, 8.745], [2.93, 3.725, 12.246], [2.046, 0.184, 10.758], [7.727, 0.992, 11.798], [1.141, 4.42, 7.826], [4.697, 5.555, 5.866], [1.515, 3.153, 11.719], [8.125, 2.073, 12.926], [2.021, 5.082, 5.461], [1.091, 3.98, 6.259], [1.389, 6.792, 12.454], [5.494, 9.761, 12.724], [6.965, 6.523, 7.009], [8.986, 9.915, 9.864], [4.821, 5.001, 9.65], [1.155, 6.185, 9.781], [5.476, 10.496, 8.609], [7.982, 6.605, 9.399], [4.266, 1.364, 6.647], [8.49, 2.088, 7.016], [3.159, 6.142, 5.991], [2.283, 10.496, 5.676], [5.297, 0.719, 10.088], [7.347, 2.812, 15.345], [1.608, 2.663, 10.179], [5.012, 6.517, 10.287], [9.384, 10.019, 6.636], [2.674, 8.983, 6.189], [4.204, 9.258, 6.767], [2.622, 1.268, 6.659], [8.585, 3.684, 6.673], [8.774, 4.814, 7.853], [2.877, 6.382, 7.578], [2.474, 1.374, 9.746], [6.706, 0.15, 6.44], [2.934, 7.616, 5.307], [1.292, 8.655, 7.021], [1.142, 1.829, 12.605], [8.154, 0.487, 7.167], [1.854, 2.555, 6.081], [8.213, 8.751, 10.681], [3.247, 4.719, 9.447], [5.046, 10.214, 14.244], [5.248, 4.014, 10.879], [9.471, 7.399, 7.239], [4.488, 4.103, 12.322], [7.084, 4.106, 6.082], [7.083, 6.59, 11.856], [8.471, 1.954, 14.527], [6.628, 1.465, 10.664], [5.205, 8.162, 12.612], [10.009, 3.853, 5.826], [5.543, 4.683, 8.229], [2.574, 10.223, 13.378], [9.636, 6.647, 11.439], [8.218, 7.159, 10.875], [4.702, 5.67, 12.776], [1.485, 0.23, 12.291], [2.164, 1.002, 8.219], [5.467, 6.772, 11.853], [2.068, 5.464, 8.642], [0.479, 4.392, 11.708], [4.048, 1.733, 9.869], [8.74, 8.167, 13.787], [8.352, 6.4, 7.872], [6.032, 5.204, 6.756], [10.206, 9.215, 9.013], [9.484, 3.274, 22.048], [1.978, 10.135, 21.429], [2.3, 6.778, 17.809], [5.536, 3.873, 18.948], [2.262, 10.11, 18.197], [9.794, 0.035, 18.105], [3.421, 8.535, 21.878], [1.25, 8.077, 15.102], [7.837, 4.434, 20.177], [1.056, 2.567, 15.876], [10.062, 8.619, 23.693], [6.107, 3.715, 20.962], [2.009, 1.54, 23.354], [3.19, 1.499, 21.691], [3.531, 1.384, 17.851], [5.116, 5.727, 20.784], [5.685, 3.826, 15.277], [4.238, 3.317, 21.844], [8.795, 1.356, 21.843], [0.817, 10.351, 19.66], [9.098, 8.453, 16.713], [6.919, 4.691, 22.588], [6.202, 10.425, 20.612], [4.308, 5.125, 16.216], [9.875, 6.969, 21.807], [7.321, 7.682, 23.619], [6.046, 6.555, 22.667], [2.391, 1.577, 19.793], [9.989, 10.11, 21.553], [1.613, 3.491, 21.554], [2.09, 8.587, 23.508], [6.769, 2.009, 21.687], [6.935, 0.457, 17.112], [0.735, 6.861, 23.268], [1.832, 6.751, 21.569], [10.351, 1.715, 20.151], [6.257, 7.325, 19.667], [2.598, 5.032, 19.796], [2.001, 4.966, 23.577], [2.648, 9.909, 15.295], [8.317, 3.297, 17.937], [4.322, 10.221, 16.84], [0.953, 6.217, 16.145], [5.358, 9.1, 19.091], [8.828, 5.179, 21.809], [7.93, 6.704, 18.509], [1.254, 3.348, 19.497], [1.555, 4.452, 15.603], [1.177, 6.673, 19.508], [3.132, 5.112, 21.869], [0.621, 3.323, 23.248], [5.013, 6.778, 18.072], [8.491, 8.478, 22.214], [10.004, 1.358, 23.536], [3.69, 8.535, 18.049], [0.106, 8.401, 19.372], [0.761, 0.196, 15.637], [7.488, 10.272, 22.212], [4.025, 4.91, 18.213], [10.025, 5.149, 23.589], [2.736, 3.327, 17.985], [5.505, 8.327, 21.431], [7.538, 6.8, 21.255], [2.922, 8.108, 19.936], [4.051, 6.702, 22.929], [4.416, 10.459, 22.116], [6.44, 8.24, 15.873], [7.746, 8.939, 19.964], [6.592, 2.114, 18.05], [5.077, 1.276, 19.339], [7.75, 1.195, 19.623], [0.796, 10.208, 23.142], [9.282, 1.778, 18.57], [6.602, 5.751, 15.34], [5.117, 6.86, 15.987], [10.375, 4.925, 20.069], [5.051, 2.546, 16.774], [8.11, 7.173, 15.364], [7.035, 10.245, 12.584], [8.437, 0.405, 15.03], [2.765, 1.468, 15.921], [0.255, 9.703, 12.42], [3.672, 8.047, 15.976], [9.723, 6.049, 15.233], [8.886, 8.425, 18.56], [5.991, 10.06, 15.855], [0.154, 8.02, 13.42], [9.632, 10.153, 16.187], [5.132, 3.238, 13.51], [8.871, 5.025, 18.67], [10.449, 5.878, 17.883], [0.353, 2.58, 17.774], [9.907, 2.59, 14.852]]}, "structure_after_r2SCAN": {"cell_angstrom": [10.5, 10.5, 29.0], "elements": "O O Si Si Si O O O Si O O Si O O Si O Si O Si Si O O O O O Si O Si O O O O Si O Si Si O O Si O O O O Si O O O O O O Si O O Si O O O O O O Si O Si O Si Si O O O Si Si O O O O O O O Hf O O Hf O Hf O Hf Hf O Hf O Hf Hf O O Hf O O O Hf O O O O O O Hf O O Hf O O Hf O O Hf O Hf O Hf O Hf Hf Hf O Hf O Hf O O O Hf O O O O O O O O O Hf O O Hf Ga O Ga O O Sn O O O O O O Ga Ga Sn Ga O Ga O O O", "tags": "111000111001100110111010000111100000001000100111101011110011111010111000221111211121221112211211222122211221112111112111122122111212121122111112111111111111111111111", "positions_angstrom": [[4.889, 10.287, 11.278], [9.152, 0.616, 10.939], [0.664, 5.964, 11.294], [5.177, 0.056, 7.046], [10.236, 8.836, 7.432], [8.065, 0.122, 8.745], [3.024, 3.744, 12.266], [2.109, 0.194, 10.706], [7.799, 1.059, 11.749], [1.141, 4.42, 7.826], [4.697, 5.555, 5.866], [1.613, 3.172, 11.72], [8.244, 2.174, 12.83], [2.021, 5.082, 5.461], [1.091, 3.98, 6.259], [1.504, 6.804, 12.383], [5.586, 9.784, 12.658], [6.965, 6.523, 7.009], [8.997, 9.915, 9.858], [4.832, 5.022, 9.645], [1.153, 6.192, 9.756], [5.476, 10.496, 8.609], [8.003, 6.623, 9.399], [4.266, 1.364, 6.647], [8.49, 2.088, 7.016], [3.159, 6.142, 5.991], [2.283, 10.496, 5.676], [5.349, 0.758, 10.06], [7.608, 2.845, 15.296], [1.674, 2.688, 10.18], [5.036, 6.528, 10.301], [9.384, 10.019, 6.636], [2.674, 8.983, 6.189], [4.204, 9.258, 6.767], [2.622, 1.268, 6.659], [8.585, 3.684, 6.673], [8.774, 4.814, 7.853], [2.877, 6.382, 7.578], [2.528, 1.399, 9.725], [6.706, 0.15, 6.44], [2.934, 7.616, 5.307], [1.292, 8.655, 7.021], [1.286, 1.836, 12.608], [8.154, 0.487, 7.167], [1.854, 2.555, 6.081], [8.242, 8.754, 10.692], [3.256, 4.743, 9.46], [5.172, 10.235, 14.188], [5.3, 4.029, 10.846], [9.471, 7.399, 7.239], [4.587, 4.099, 12.305], [7.084, 4.106, 6.082], [7.15, 6.57, 11.853], [8.721, 2.044, 14.395], [6.682, 1.516, 10.625], [5.303, 8.181, 12.579], [10.009, 3.853, 5.826], [5.543, 4.683, 8.229], [2.814, 10.259, 13.238], [9.688, 6.617, 11.424], [8.282, 7.16, 10.877], [4.826, 5.656, 12.804], [1.624, 0.234, 12.258], [2.164, 1.002, 8.219], [5.542, 6.773, 11.848], [2.068, 5.464, 8.642], [0.566, 4.398, 11.726], [4.1, 1.772, 9.845], [8.89, 8.24, 13.64], [8.352, 6.4, 7.872], [6.032, 5.204, 6.756], [10.206, 9.215, 9.013], [9.882, 3.327, 21.837], [2.376, 10.188, 21.218], [2.684, 6.801, 17.63], [5.954, 3.92, 18.731], [2.604, 10.137, 17.998], [10.146, 0.068, 17.919], [3.818, 8.588, 21.667], [1.59, 8.197, 14.989], [8.24, 4.495, 19.963], [1.356, 2.582, 15.621], [10.46, 8.672, 23.482], [6.517, 3.757, 20.752], [2.406, 1.593, 23.143], [3.587, 1.551, 21.48], [3.874, 1.445, 17.668], [5.511, 5.775, 20.56], [5.951, 3.868, 15.112], [4.635, 3.37, 21.633], [9.193, 1.409, 21.632], [1.194, 10.395, 19.461], [9.404, 8.533, 16.508], [7.317, 4.744, 22.377], [6.593, 10.484, 20.393], [4.63, 5.174, 16.06], [10.272, 7.022, 21.596], [7.719, 7.734, 23.408], [6.444, 6.608, 22.456], [2.766, 1.625, 19.591], [10.387, 10.163, 21.342], [2.011, 3.544, 21.343], [2.487, 8.639, 23.297], [7.186, 2.07, 21.497], [7.281, 0.472, 16.912], [1.133, 6.914, 23.057], [2.23, 6.803, 21.358], [10.738, 1.774, 19.948], [6.656, 7.382, 19.459], [2.98, 5.099, 19.608], [2.399, 5.019, 23.366], [2.967, 9.938, 15.145], [8.728, 3.34, 17.731], [4.661, 10.257, 16.713], [1.407, 6.266, 15.951], [5.747, 9.149, 18.894], [9.226, 5.231, 21.598], [8.327, 6.764, 18.283], [1.638, 3.399, 19.286], [1.894, 4.478, 15.389], [1.545, 6.714, 19.312], [3.53, 5.164, 21.658], [1.018, 3.376, 23.037], [5.394, 6.828, 17.891], [8.889, 8.531, 22.003], [10.402, 1.411, 23.325], [4.066, 8.584, 17.876], [0.488, 8.441, 19.162], [1.05, 0.309, 15.429], [7.886, 10.324, 22.001], [4.416, 4.969, 18.074], [10.423, 5.202, 23.378], [3.133, 3.404, 17.831], [5.903, 8.379, 21.22], [7.933, 6.861, 21.045], [3.3, 8.164, 19.74], [4.448, 6.755, 22.718], [4.814, 10.512, 21.905], [6.734, 8.276, 15.705], [8.138, 8.999, 19.755], [6.976, 2.168, 17.789], [5.464, 1.338, 19.126], [8.12, 1.28, 19.392], [1.194, 10.261, 22.931], [9.672, 1.83, 18.376], [6.952, 5.772, 15.204], [5.441, 6.895, 15.815], [10.769, 4.993, 19.849], [5.36, 2.586, 16.596], [8.409, 7.212, 15.228], [7.111, 10.324, 12.555], [8.75, 0.485, 14.825], [3.086, 1.505, 15.766], [0.408, 9.711, 12.428], [3.992, 8.064, 15.81], [10.175, 6.299, 14.933], [9.273, 8.514, 18.35], [6.276, 10.08, 15.711], [0.326, 8.017, 13.422], [9.933, 10.238, 15.985], [5.308, 3.19, 13.414], [9.258, 5.069, 18.444], [10.834, 5.897, 17.629], [0.759, 2.592, 17.558], [10.132, 2.731, 14.712]]}, "run_times": ["melt and quench of 2 cells with the learned potential PET-MAD, 64 runs (165 atoms): 4,170 to 7,216 s each on 4 vCPUs (AMD EPYC).", "r²SCAN relaxation, 128 runs (165 atoms): 129 to 1,462 s each on 16 vCPUs (AMD EPYC, Intel Xeon).", "HSE06 single point, 4 runs (165 atoms): 573 to 1,313 s each on 16 vCPUs (AMD EPYC, Intel Xeon)."]}